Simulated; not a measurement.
{"series": "on several surfaces: first AlEt₃ monomer binds at X–H and loses Et as C₂H₆; and in this step the radical OH replaces the grafted group's Et, which leaves as a radical", "what_changes": "the surface", "about": "These values are gathered from the members' own records, and the series may have further members that aren't given here. A pair of members is compared in the methods that have both. The methods disagree on it if two put it in opposite orders, each by more than any stated margin, and it's otherwise too close to tell if one is within that margin. Signs are counted likewise. A percentage is null where the mean size is within the margin. Agreement between methods doesn't show that they're right.", "quantities": [{"quantity": "the adsorption energy, in eV", "methods_and_checks": [{"for": ["hydroxylated α-Al₂O₃(0001), with 15.3 bridging OH per nm²"], "about": "Plane-wave PAW DFT on slabs in the DFT code, with no zero-point terms. A learned potential proposed the structures, r²SCAN+rVV10 converged them, and any other method is a single point on those. This sort of step hasn't been checked against measurements. Where 17 of our saddles' energies from the gas were set against experiments, mostly for small molecules on silicon and metals, r²SCAN+rVV10 was off by 0.38 eV on average (70% of their mean size), and too low in 16. On the same structures the error was 0.30 eV (55%) in rev-vdW-DF2, 0.28 eV (51%) in RPBE. RPBE has no dispersion term, so can put a state that dispersion binds, as it does a large adsorbed molecule, far too high. The methods' agreement is therefore also counted without it."}, {"for": ["α-cristobalite SiO₂(101) with 4.9 single silanols per nm²"], "about": "Plane-wave PAW DFT on slabs in the DFT code, with no zero-point terms. A learned potential proposed the structures, r²SCAN+rVV10 converged them, and any other method is a single point on those. This sort of step hasn't been checked against measurements. Where 17 of our saddles' energies from the gas were set against experiments, mostly for small molecules on silicon and metals, r²SCAN+rVV10 was off by 0.38 eV on average (70% of their mean size), and too low in 16. On the same structures the error was 0.30 eV (55%) in rev-vdW-DF2, 0.28 eV (51%) in RPBE. RPBE has no dispersion term, so can put a state that dispersion binds, as it does a large adsorbed molecule, far too high. The methods' agreement is therefore also counted without it. A value “on a cluster” is a hybrid's on the slab, corrected to the named method on a cluster that is cut from it, and so isn't independent of that hybrid's."}], "members": [{"member": "hydroxylated α-Al₂O₃(0001), with 15.3 bridging OH per nm²", "note": "Its own record lists a doubt. In its adsorbed state the surface is already a radical, so the gas has begun to react.", "r²SCAN+rVV10": -2.27, "HSE06-D3(BJ)": -1.96, "rev-vdW-DF2": -2.27, "RPBE": -1.81, "ωB97M-V": -2.06}, {"member": "α-cristobalite SiO₂(101) with 4.9 single silanols per nm²", "note": "Its own record lists a doubt. In its adsorbed state the surface is already a radical, so the gas has begun to react.", "r²SCAN+rVV10": -2.79, "CCSD(T) on a cluster": -2.46, "HSE06-D3(BJ)": -2.61, "rev-vdW-DF2": -2.88, "RPBE": -2.63, "ωB97M-V": -2.44}], "agreement": {"margin": 0.03, "all methods but RPBE and CCSD(T) on a cluster": {"on_each_member's_sign": {"agree": 2, "disagree": 0}, "on_each_pair's_order": {"agree": 1, "disagree": 0}}, "all methods": {"on_each_member's_sign": {"agree": 2, "disagree": 0}, "on_each_pair's_order": {"agree": 1, "disagree": 0}}, "HSE06-D3(BJ) against r²SCAN+rVV10": {"on_each_member's_sign": {"agree": 2, "disagree": 0}, "on_each_pair's_order": {"agree": 1, "disagree": 0}, "mean_difference": 0.245, "mean_absolute_difference_as_percent_of_the_mean_size": 9.7, "mean_absolute_difference_in_changes_between_members_as_percent_of_their_mean_size": 25.0}, "rev-vdW-DF2 against r²SCAN+rVV10": {"on_each_member's_sign": {"agree": 2, "disagree": 0}, "on_each_pair's_order": {"agree": 1, "disagree": 0}, "mean_difference": -0.045, "mean_absolute_difference_as_percent_of_the_mean_size": 1.8, "mean_absolute_difference_in_changes_between_members_as_percent_of_their_mean_size": 17.3}, "ωB97M-V against r²SCAN+rVV10": {"on_each_member's_sign": {"agree": 2, "disagree": 0}, "on_each_pair's_order": {"agree": 1, "disagree": 0}, "mean_difference": 0.28, "mean_absolute_difference_as_percent_of_the_mean_size": 11.1, "mean_absolute_difference_in_changes_between_members_as_percent_of_their_mean_size": 26.9}, "RPBE against r²SCAN+rVV10": {"on_each_member's_sign": {"agree": 2, "disagree": 0}, "on_each_pair's_order": {"agree": 1, "disagree": 0}, "mean_difference": 0.31, "mean_absolute_difference_as_percent_of_the_mean_size": 12.3, "mean_absolute_difference_in_changes_between_members_as_percent_of_their_mean_size": 57.7}}}, {"quantity": "the reaction energy, in eV", "methods_and_checks": [{"for": ["hydroxylated α-Al₂O₃(0001), with 15.3 bridging OH per nm²"], "about": "Plane-wave PAW DFT on slabs in the DFT code, with no zero-point terms. A learned potential proposed the structures, r²SCAN+rVV10 converged them, and any other method is a single point on those. This sort of step hasn't been checked against measurements. Where 17 of our saddles' energies from the gas were set against experiments, mostly for small molecules on silicon and metals, r²SCAN+rVV10 was off by 0.38 eV on average (70% of their mean size), and too low in 16. On the same structures the error was 0.30 eV (55%) in rev-vdW-DF2, 0.28 eV (51%) in RPBE. RPBE has no dispersion term, so can put a state that dispersion binds, as it does a large adsorbed molecule, far too high. The methods' agreement is therefore also counted without it."}, {"for": ["α-cristobalite SiO₂(101) with 4.9 single silanols per nm²"], "about": "Plane-wave PAW DFT on slabs in the DFT code, with no zero-point terms. A learned potential proposed the structures, r²SCAN+rVV10 converged them, and any other method is a single point on those. This sort of step hasn't been checked against measurements. Where 17 of our saddles' energies from the gas were set against experiments, mostly for small molecules on silicon and metals, r²SCAN+rVV10 was off by 0.38 eV on average (70% of their mean size), and too low in 16. On the same structures the error was 0.30 eV (55%) in rev-vdW-DF2, 0.28 eV (51%) in RPBE. RPBE has no dispersion term, so can put a state that dispersion binds, as it does a large adsorbed molecule, far too high. The methods' agreement is therefore also counted without it. A value “on a cluster” is a hybrid's on the slab, corrected to the named method on a cluster that is cut from it, and so isn't independent of that hybrid's."}], "members": [{"member": "hydroxylated α-Al₂O₃(0001), with 15.3 bridging OH per nm²", "note": "Its own record lists a doubt.", "r²SCAN+rVV10": -2.62, "HSE06-D3(BJ)": -2.41, "rev-vdW-DF2": -2.59, "RPBE": -2.66, "ωB97M-V": -2.45}, {"member": "α-cristobalite SiO₂(101) with 4.9 single silanols per nm²", "note": "Its own record lists a doubt.", "r²SCAN+rVV10": -2.77, "HSE06-D3(BJ)": -2.58, "rev-vdW-DF2": -2.75, "RPBE": -2.77, "ωB97M-V": -2.58}], "agreement": {"margin": 0.03, "all methods but RPBE": {"on_each_member's_sign": {"agree": 2, "disagree": 0}, "on_each_pair's_order": {"agree": 1, "disagree": 0}}, "all methods": {"on_each_member's_sign": {"agree": 2, "disagree": 0}, "on_each_pair's_order": {"agree": 1, "disagree": 0}}, "HSE06-D3(BJ) against r²SCAN+rVV10": {"on_each_member's_sign": {"agree": 2, "disagree": 0}, "on_each_pair's_order": {"agree": 1, "disagree": 0}, "mean_difference": 0.2, "mean_absolute_difference_as_percent_of_the_mean_size": 7.4, "mean_absolute_difference_in_changes_between_members_as_percent_of_their_mean_size": 13.3}, "rev-vdW-DF2 against r²SCAN+rVV10": {"on_each_member's_sign": {"agree": 2, "disagree": 0}, "on_each_pair's_order": {"agree": 1, "disagree": 0}, "mean_difference": 0.025, "mean_absolute_difference_as_percent_of_the_mean_size": 0.9, "mean_absolute_difference_in_changes_between_members_as_percent_of_their_mean_size": 6.7}, "ωB97M-V against r²SCAN+rVV10": {"on_each_member's_sign": {"agree": 2, "disagree": 0}, "on_each_pair's_order": {"agree": 1, "disagree": 0}, "mean_difference": 0.18, "mean_absolute_difference_as_percent_of_the_mean_size": 6.7, "mean_absolute_difference_in_changes_between_members_as_percent_of_their_mean_size": 13.3}, "RPBE against r²SCAN+rVV10": {"on_each_member's_sign": {"agree": 2, "disagree": 0}, "on_each_pair's_order": {"agree": 1, "disagree": 0}, "mean_difference": -0.02, "mean_absolute_difference_as_percent_of_the_mean_size": 0.7, "mean_absolute_difference_in_changes_between_members_as_percent_of_their_mean_size": 26.7}}}]}